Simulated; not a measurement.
{"material": "amorphous Sr₀.₉Nb₀.₁O₁.₁₅ on GaP", "family": "amorphous insulators on silicon, germanium and other cubic channels", "design": {"channel": "GaP", "host": "Sr", "guest": "Nb", "share": 0.1, "nitrogen": 0}, "what": "band alignment of amorphous Sr₀.₉Nb₀.₁O₁.₁₅ and GaP(001), as the mean of 10 stacks", "method": "A stack is periodic, with two abrupt interfaces on GaP(001), and has no native oxide, interlayer or hydrogen. No fixed charge is added. Both of the channel's faces end in Ga. The insulator has just enough extra anions to take the electrons of the faces' cut bonds. The insulator was melted and quenched between the faces by the learned potential PET-MAD, with every mass set to 25 u, under restraints that keep the channel whole, its back bonds free of anions, the anions apart and the film unpolarised. Then r²SCAN relaxed it for up to about eight steps at one k-point, with the channel's inner planes held, and lined up the two sides by the potentials at their atoms. The insulator's edges are medians over 6 cells of the glass alone, which PET-MAD quenched and r²SCAN relaxed. They are from PBE0 with 1/ε∞ of exact exchange, in one snapshot of PET-MAD's zero-point and 300 K vibrations. The channel's edges are HSE06's at r²SCAN's lattice, with the valence edge raised as spin–orbit coupling raises r²SCAN's. The code is our DFT code, but for the channel's lattice and spin–orbit shift and the glass's ε∞, which are VASP's. VASP is version 6.6.1, in our patched build r9 for the channel, and our patched build r10 for the permittivity. Stacks and cells of the glass are tested by their structures, with limits of our own, and those that fail are left out of the means. A stack fails if no chain of bonds leads through its insulator, if it holds a molecule of N₂, or if it partly crystallised. A cell of the glass fails for either of the last two reasons, and also counts as partly crystallised if neighbouring cations' bond-order vectors q₆ overlap by over 0.5 on average. One with a bond between two anions is also run in r²SCAN on 2×2×2 k-points, and fails unless it has a gap of at least 0.5 eV there. Any that fail several tests are counted under only one. The method's own check against measurements was made without these tests. PET-MAD gives forces in two ways, as the gradient of its energy and by a quicker direct prediction, which needn't agree with it. The glass alone was quenched with the gradient. The stacks, and the glasses in the method's own check against measurements, were quenched with the direct forces. On average, the middles of the stacks' films are 90% as dense as the glass. The optical permittivity is from r²SCAN in VASP.", "check_against_measurements": {"summary": "This method failed its check, against internal photoemission from one group on 12 channels and photoemission from seven groups on silicon. Between channels, a change in the insulator's conduction edge over the channel's valence edge was 0.68 eV off (root mean square), where 0.5 was allowed and predicting no change gives 0.70. A change of insulator was 0.69 eV off for electrons, against 0.64, and 0.87 for holes, against 0.92. Without silica, both were about twice as far off as predicting no change. Against internal photoemission, the conduction edges of insulators other than silica lay 0.5 eV too low on silicon, on average, and 0.5 eV too high on germanium. Barriers for holes were 0.7 eV too high on average, and Al₂O₃'s and HfO₂'s on silicon 0.9 to 2.3 eV too high. Nine of the alloy channels weren't compared, SiGe among them. The channel's gap, which the barrier for electrons subtracts, is unchecked, as are the density, the permittivity and the bonds.", "properties": {}}, "caveats": ["The potential feels no long-range field, and it sets where the ions near the interface end up, and so the interface's dipole. Melting eight pairs again in r²SCAN moved their mean barriers by up to 0.7 eV, and the standard errors leave that out.", "A stack has a gap if r²SCAN gives it over 0.3 eV at its one k-point. The others are averaged in, and the mean is unsound if they are the majority.", "By our own rule, a cell is partly crystallised if its cations' strongest Bragg peak is over half a perfect crystal's. Glassy ones have 0.15 to 0.4 of it, and some lie between.", "The hybrid's gaps of these glasses can miss those of real films by about 2 eV either way. Silica's is 9.9 eV against a measured 8.9 (Afanas'ev and Stesmans, 2000)."], "percent_of_stacks_with_a_gap": 100.0, "channel_gap_ev": 2.237, "values": {"electron_barrier_ev": 0.679, "hole_barrier_ev": 1.631, "insulator_gap_ev": 4.547, "density_g_cm3": 4.335, "optical_permittivity": 3.339}, "standard_errors_of_sampling": {"electron_barrier_ev": 0.096, "hole_barrier_ev": 0.08, "insulator_gap_ev": 0.077, "density_g_cm3": 0.061, "optical_permittivity": 0.031}, "standard_deviation_between_stacks_ev": 0.22, "with_the_glass_edges_from": {"r2scan": {"electron_barrier_ev": 0.074, "hole_barrier_ev": 0.441}, "hse06": {"electron_barrier_ev": 0.316, "hole_barrier_ev": 1.143}, "dielectric_dependent_pbe0_at_rest": {"electron_barrier_ev": 0.773, "hole_barrier_ev": 1.845}}, "tests_of_the_structures": {"stacks": {"calculated": 10, "passed": 10}, "cells_of_the_glass": {"calculated": 6, "passed": 6}}, "definitions": "The barrier for holes is the channel's valence edge less the insulator's, and that for electrons is the insulator's conduction edge less the channel's. By our own rule, the glass's valence edge passes over one filled level for every 20 anions, which in oxides usually puts it 0.2 to 0.7 eV under the highest, and with nitrogen can put it further. Its conduction edge passes over up to as many empty levels that are spread over fewer than ten atoms.", "run_times": ["r²SCAN and HSE06 on the channel's crystal in our DFT code (8 atoms): 15 s on 16 vCPUs (AMD EPYC).", "melt and quench of the insulator on the channel with PET-MAD, 10 runs (219 atoms): 458 to 4,685 s each on 16 vCPUs (AMD EPYC, Intel Xeon).", "r²SCAN relaxation of the stack in our DFT code, 10 runs (219 atoms): 253 to 476 s each on 16 vCPUs (AMD EPYC, Intel Xeon).", "melt, quench and vibrations of the glass with PET-MAD, on its energy's gradient, 6 runs (94 atoms): 1,931 to 3,470 s each on 4 vCPUs (AMD EPYC, Intel Xeon).", "r²SCAN relaxation of the glass in our DFT code, 6 runs (94 atoms): 88 to 594 s each on 16 vCPUs (AMD EPYC).", "levels of the glass in our DFT code, once with HSE06 and twice with dielectric-dependent PBE0, 6 runs (94 atoms): 203 to 778 s each on 16 vCPUs (AMD EPYC, Intel Xeon)."]}